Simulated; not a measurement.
{"formula": "Mg2AsN3", "space_group": "Cmc2_1", "property": "point defect", "of": {"defect": "interstitial N"}, "method": {"name": "HSE06 supercell at one k-point, with the atoms held where r²SCAN left them after a search in PBEsol, and corrected for its size", "program": "VASP 6.6.1, with our DFT code for the band gap and the permittivities, and pydefect 0.10.1 for the correction", "known_error": "This sort of defect wasn't checked systematically, but donors' levels deeper than 0.1 eV were 0.3 eV from measured ones on average, and anion vacancies' 0.5 eV; it binds localised holes less deeply than our study in r²SCAN, by up to 2 eV in the widest gaps."}, "notes": ["Charges from +3 to −3 were calculated, in a supercell of 72 atoms whose images lie 9.9 Å apart. There, at one mean-value k-point, away from Γ, VASP relaxed 23 defect structures with PBEsol, and then, with r²SCAN, the best at each charge that the defect held. A relaxation stops, often at its first step in the second functional, once it is predicted to gain under 4 meV more in the first or 8 meV in the second, and that gain is counted. One that runs out of steps may have up to 50 meV left. The size correction (after Kumagai and Oba) uses a static permittivity of 7.6 to 10.5 by axis.", "VASP then ran HSE06 on six of the defect's structures and on the perfect cell, with the atoms held. Those are the states that were stable in r²SCAN or might become so, and the hybrid hasn't tested any other charge. The valence-band top is the perfect cell's highest level, moved by r²SCAN's step from its k-point to the true top, and the gap of 4.1 eV is HSE06's by our DFT code.", "Each charge's spin was chosen at a k-point that splits degenerate levels, and in PBEsol unless another came close there, so a higher one may be the true one. Only its likeliest places were calculated, so a lower one may have been missed. Only the nearest neighbours are listed, so longer bonds may be left out.", "The remaining notes are on the crystal's structure and ground state.", "The gap in r²SCAN is typically 20 to 30% too narrow, by our tests."], "caution": "Some of these results are doubtful; see the notes after them.", "values": {"host_band_gap_eV": 4.1, "stable_charges": [3, 2, 1, 0, -1], "further_charges_may_be_stable": true, "transition_levels": [{"charges": "+3/+2", "above_valence_band_eV": 0.23, "below_conduction_band_eV": 3.87}, {"charges": "+2/+1", "above_valence_band_eV": 0.6, "below_conduction_band_eV": 3.5}, {"charges": "+1/0", "above_valence_band_eV": 1.05, "below_conduction_band_eV": 3.05}, {"charges": "0/-1", "above_valence_band_eV": 2.1, "below_conduction_band_eV": 2.0}]}, "structure": {"cell": {"a": 9.93, "b": 5.745, "c": 5.036}, "sites": [["Mg", "8b", 0.1661, 0.163, 0], ["As", "4a", 0, 0.3334, 0.5005], ["N", "4a", 0, 0.3675, 0.8674], ["N", "8b", 0.1494, 0.1884, 0.4138]], "relaxed_in": "r²SCAN", "starting_structure": "a calculated one, made by putting other elements into a structure from the Materials Project or the Crystallography Open Database and relaxing it with the learned potential PET-OMat"}, "ground_state": {"method": "r²SCAN", "program": "our DFT code", "energy_above_hull_meV_per_atom": 0, "magnetic_order": "none"}, "notes_on_the_results": {"notes": ["As the Fermi level rises through the gap, the defect's charge goes from +3 to +2, then +1, then 0, then −1. (+3/+2) lies 0.23 eV above the valence-band top and 3.87 eV below the conduction-band bottom. (+2/+1) lies 0.60 eV above the valence-band top and 3.50 eV below the conduction-band bottom. (+1/0) lies 1.05 eV above the valence-band top and 3.05 eV below the conduction-band bottom. (0/−1) lies 2.10 eV above the valence-band top and 2.00 eV below the conduction-band bottom.", "Counting from the valence-band top, the study from r²SCAN's energies, in the same gap, has (+3/+2) at 0.28 eV; (+2/+1) at 0.38 eV; (+1/0) unsettled at 1.03 eV; (0/−1) at 2.32 eV. That study's energy at a charge of 0 isn't plain r²SCAN's, whose self-interaction tends to spread a carrier. The trapped hole's energy is taken from its orbital, as calculated in the same structure without that carrier.", "At a charge of −1, it has 1 N at 1.43 Å and 1 As at 1.74 Å. At a charge of 0, with one unpaired electron and 77% of the atoms' spin on two N, it has 1 N at 1.35 Å. At a charge of +1, it has 1 N at 1.25 Å, and one N atom has moved 0.8 Å away from it. At a charge of +2, with one unpaired electron and 61% of the atoms' spin on one N, it has 2 N at 1.44 Å. At a charge of +3, it has 2 N at 1.34 Å.", "At a charge of +3, HSE06 leaves a force of 1.5 eV/Å, net of any in the perfect cell, on an atom, so that state might gain up to some tenths of an eV by relaxing. With self-interaction taken out, the study in r²SCAN traps a hole 2.32 eV from the valence-band top, at a charge of 0. Methods can differ by half an eV or more on such a carrier, even on one structure.", "That near the valence-band top, and at so high a charge, (+3/+2) may not lie in the gap at all, given the error of the correction for the cell's size. The search stops at a charge of +3, though the defect has more electrons to lose. So a level may be missing where the Fermi level is low.", "HSE06 often makes so wide a gap too narrow, by a few tenths of an eV or, in the widest, by over 2 eV, so levels may lie further from one edge or both than is given, and one just inside the true gap may be missed."]}, "run_times": {"this_property": ["Our DFT code, r²SCAN single point (12 atoms, 72 k-points): 6 s on 4 vCPUs (Intel Xeon 6975P-C).", "Our DFT code, HSE06 single point with band energies (12 atoms, 36 k-points, bands at 3 k-points): 38 s on 16 vCPUs (Intel Xeon).", "Our DFT code, r²SCAN single point with band energies (12 atoms, 126 k-points, bands at 4 k-points): 8 s on 4 vCPUs (AMD EPYC 9R14).", "Our DFT code, r²SCAN DFPT Γ-point phonons, permittivity and Born charges with their ground state (12 atoms, 72 k-points, further k-points of its own for the field's response): 28 s on 16 vCPUs (AMD EPYC).", "pydefect, finite-size charge corrections, 38 runs: 2 to 3 s each on 4 vCPUs, summing to 84 s.", "Its runs, timed or not, include those on the perfect crystal, and the semilocal search for the defect's structures."]}}